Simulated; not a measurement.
{"formula": "MgSnO3", "space_group": "R-3", "property": "point defect", "of": {"defect": "O vacancy"}, "method": {"name": "DD-RSH-CAM supercell at one k-point, with the atoms held where r²SCAN left them after a search in PBEsol, and corrected for its size", "program": "VASP 6.6.1, with our DFT code for the band gap and the permittivities, and pydefect 0.10.1 for the correction", "known_error": "Seven anion vacancies' levels were 0.2 eV from measured ones on average."}, "notes": ["Charges from +2 to 0 were calculated, in a supercell of 80 atoms whose images lie 10.5 Å apart. There, at one mean-value k-point, away from Γ, VASP relaxed six defect structures with PBEsol, and then, with r²SCAN, the best at each charge that the defect held. A relaxation stops, often at its first step in the second functional, once it is predicted to gain under 4 meV more in the first or 8 meV in the second, and that gain is counted. One that runs out of steps may have up to 50 meV left. The size correction (after Kumagai and Oba) uses a static permittivity of 9.7 to 10.4 by axis.", "VASP then ran DD-RSH-CAM on three of the defect's structures and on the perfect cell, with the atoms held. Those are the states that were stable in r²SCAN or might become so, and the hybrid hasn't tested any other charge. The valence-band top is the perfect cell's highest level, moved by r²SCAN's step from its k-point to the true top, and the gap of 6.0 eV is DD-RSH-CAM's by our DFT code. These values leave out spin–orbit coupling, which hardly changes the ground state's gap. DD-RSH-CAM's share of exact exchange falls from 100% at short range to 28% at long range, which is the inverse of the crystal's electronic permittivity, and is half way between at 0.3 Å.", "In our tests on nine oxides of Zn, Cd or main-group metals, DD-RSH-CAM's gap was always wider than the measured one, by 0.7 eV on average. So this gap may be too wide, and levels may lie nearer one edge or both than is given.", "The remaining notes are on the crystal's structure and ground state.", "The gap in r²SCAN is typically 20 to 30% too narrow, by our tests."], "caution": "Some of these results are doubtful; see the notes after them.", "values": {"host_band_gap_eV": 6.03, "stable_charges": [2, 1, 0], "further_charges_may_be_stable": true, "transition_levels": [{"charges": "+2/+1", "above_valence_band_eV": 3.62, "below_conduction_band_eV": 2.4}, {"charges": "+1/0", "above_valence_band_eV": 3.94, "below_conduction_band_eV": 2.09}]}, "structure": {"cell": {"a": 5.265, "c": 14.102}, "sites": [["Mg", "6c", 0, 0, 0.1435], ["Sn", "6c", 0, 0, 0.3523], ["O", "18f", 0.0056, 0.3031, 0.2512]], "relaxed_in": "r²SCAN", "starting_structure": "a calculated one from the Materials Project"}, "ground_state": {"method": "r²SCAN", "program": "our DFT code", "energy_above_hull_meV_per_atom": 9, "magnetic_order": "none"}, "notes_on_the_results": {"notes": ["As the Fermi level rises through the gap, the defect's charge goes from +2 to +1, then 0. (+2/+1) lies 3.62 eV above the valence-band top and 2.40 eV below the conduction-band bottom. (+1/0) lies 3.94 eV above the valence-band top and 2.09 eV below the conduction-band bottom. No negative state was found to be stable in the gap.", "Counting from the valence-band top, the study from r²SCAN's energies, in HSE06's gap of 4.5 eV, has (+2/+1) at 2.44 eV; (+1/0) at 2.79 eV. That puts (+2/+1) 2.07 eV and (+1/0) 1.73 eV below HSE06's conduction-band bottom.", "At a charge of +2, its 2 nearest Sn (at first 2.03 to 2.13 Å away) move about 0.25 Å outwards, and its 2 nearest Mg (at first 2.06 to 2.19 Å away) move about 0.25 Å outwards. At a charge of +1, with one unpaired electron and 50% of the atoms' spin on one Sn and one O, its 2 nearest Sn (at first 2.03 to 2.13 Å away) move about 0.05 Å outwards, and its 2 nearest Mg (at first 2.06 to 2.19 Å away) move about 0.2 Å outwards. At a charge of 0, its 2 nearest Sn (at first 2.03 to 2.13 Å away) move by up to 0.2 Å inwards, and its 2 nearest Mg (at first 2.06 to 2.19 Å away) move about 0.15 Å outwards.", "No run was made at a negative charge, since the search stops where PBEsol shows no level of the defect's own for more electrons, so such a state isn't ruled out."]}, "run_times": {"this_property": ["Our DFT code, r²SCAN DFPT permittivity and Born charges with their ground state (10 atoms, 98 k-points, further k-points of its own for the field's response): 9 s on 16 vCPUs (AMD EPYC).", "Our DFT code, RPA@r²SCAN dielectric matrix at one q-point with its ground state (10 atoms, 4 k-points, 1,013 empty bands, 150 eV screening cutoff): 3 s on 16 vCPUs (AMD EPYC).", "Our DFT code, DD-RSH-CAM single point (10 atoms, 4×4×4 k-mesh): 9 s on 16 vCPUs (AMD EPYC).", "Our DFT code, DD-RSH-CAM's screened stand-in single point with band energies (10 atoms, 4×4×4 k-mesh, bands at 2 k-points): 20 s on 16 vCPUs (Intel Xeon).", "Our DFT code, r²SCAN single point (10 atoms, 98 k-points): 7 s on 4 vCPUs (Intel Xeon Platinum 8259CL).", "Our DFT code, HSE06 single point with band energies (10 atoms, 4×4×4 k-mesh, bands at 2 k-points): 11 s on 16 vCPUs (AMD EPYC).", "Our DFT code, r²SCAN single point with band energies (10 atoms, 196 k-points, bands at 4 k-points): 7 s on 4 vCPUs (Intel Xeon Platinum 8488C).", "Our DFT code, r²SCAN DFPT Γ-point phonons, permittivity and Born charges with their ground state (10 atoms, 98 k-points, further k-points of its own for the field's response): 9 s on 16 vCPUs (AMD EPYC).", "pydefect, finite-size charge corrections, 8 runs: 2 to 4 s each on 4 vCPUs, summing to 23 s.", "Its runs, timed or not, include those on the perfect crystal, and the semilocal search for the defect's structures."]}}